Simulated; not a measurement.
{"formula": "C8H10CoN4O6S2", "space_group": "P-1", "property": "magnetic ordering temperature, exchange couplings and magnons", "method": {"name": "r²SCAN+rVV10 fit to collinear orders' energies, with a classical Monte Carlo", "program": "The DFT code and UppASD 6.0.2", "known_error": "On insulators in our tests, it came within a quarter of the measured ordering temperature for 8 of 17, and was mostly too high."}, "notes": ["These values belong to the calculated collinear order, which may well not be the real one, and another order would have others.", "The couplings are from the energies of collinear orders, with the relaxed crystal held. 14 runs were made, in cells of up to 62 atoms. The k-meshes have 18 to 24 points.", "The Curie–Weiss temperature is much rougher than an ordering temperature, and can have the wrong sign where couplings compete.", "With the same couplings, quantum spins S would have mean-field and Curie–Weiss temperatures (S + 1)/S times as large as these classical ones.", "The remaining notes are on the crystal's structure and ground state.", "Without a U, the gap in r²SCAN+rVV10 of a compound with moments on an open d shell can be several times too narrow.", "r²SCAN+rVV10 can choose the wrong magnetic order, or give one to a crystal that really has none."], "caution": "Some of these results are doubtful; see the notes after them.", "values": {"curie_temperature_K": null}, "structure": {"cell": {"a": 6.889, "b": 6.9, "c": 7.219, "alpha": 91.38, "beta": 103.83, "gamma": 114.4}, "sites": [["Co", "1a", 0, 0, 0], ["C", "2i", 0.1071, 0.7993, 0.6533], ["C", "2i", 0.1831, 0.6519, 0.7285], ["C", "2i", 0.2617, 0.8003, 0.3849], ["C", "2i", 0.3112, 0.591, 0.6391], ["O", "2i", -0.0005, 0.8788, 0.7242], ["O", "2i", 0.2424, 0.2843, 0.9875], ["O", "2i", 0.4009, 0.4678, 0.702], ["N", "2i", 0.1486, 0.8643, 0.4808], ["N", "2i", 0.346, 0.6689, 0.4693], ["H", "2i", 0.089, 0.9688, 0.4151], ["H", "2i", 0.1531, 0.5937, 0.861], ["H", "2i", 0.2966, 0.3362, 0.8747], ["H", "2i", 0.362, 0.3648, 0.1031], ["H", "2i", 0.4388, 0.6198, 0.4032], ["S", "2i", 0.2997, 0.8821, 0.1728]], "relaxed_in": "r²SCAN+rVV10", "starting_structure": "a measured one from the Crystallography Open Database"}, "ground_state": {"method": "r²SCAN+rVV10", "program": "dft", "energy_above_hull_meV_per_atom": 133, "magnetic_order": "ferromagnetic", "kind_of_order_is_decided_in_this_method": false}, "notes_on_the_results": {"notes": ["The fit is too poor for any of the figures below to be given as a value. Such a misfit comes from couplings of more than two spins, from orbitals that are filled differently in different orders, or from longer couplings than could be fitted.", "They are fitted to E = −Σ J e·e over pairs of unit vectors, so a positive J favours parallel spins. There are 6 couplings, out to 9.0 Å, which take in those of longer bonds. Of the couplings, 3 are too small to tell from none, and taken as none. The fit misses the energies by 0.03 meV per spin, where those energies span 0.26 meV per spin. The spins are Co 3.0 μB, by the orders' net moments.", "The chief couplings in meV, each with the first atom's number of such neighbours: Co–Co −0.06 (2 at 6.90 Å), −0.03 (2 at 7.22 Å), −0.03 (2 at 7.47 Å).", "All of one atom's couplings add up to: Co −0.25 meV.", "Cooled in UppASD, the model ends in another collinear order, 0.25 meV per spin below this order. In that state the Co–Co pairs at 6.90 Å that are parallel in this order have a mean cosine of −1.00, and the Co–Co pairs at 7.47 Å that are parallel in this order have a mean cosine of −1.00.", "In a classical Monte Carlo (UppASD) the cooled state orders at 0.68 K, against 0.97 K in mean field. That state isn't the collinear order that was calculated. The Curie–Weiss temperature is −0.97 K.", "The remaining notes are on the crystal's structure and ground state.", "The magnetic order is undecided, since the lowest states are too close to rank with confidence.", "The gap depends on the order: in r²SCAN+rVV10 and on the same k-points, another state, with opposed spins and no net moment, has a gap that is 0.06 eV wider."]}, "run_times": {"this_property": ["r²SCAN+rVV10 single point, 14 runs (62 atoms, spin-polarised): from 14 s (18 k-points) to 25 s (24 k-points) on 16 vCPUs (AMD EPYC), summing to 4.4 min.", "UppASD, classical Heisenberg Monte Carlo temperature scan with the model's ground state (1 spin and 3 couplings per cell, supercells of some thousands of spins): 29 s on 16 vCPUs (AMD EPYC).", "Together these used 78 vCPU-minutes."]}}